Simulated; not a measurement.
{"formula": "Na2LiInP2", "space_group": "Ibam", "property": "refractive index and optical absorption", "method": {"name": "r²SCAN by independent particles, moved to HSE06's gap, without excitons, local fields, phonons or spin–orbit coupling", "program": "dft", "known_error": "In our tests on 54 crystals with direct gaps over 1.2 eV, it missed the refractive index measured below the gap by 3% on average, while Abbe numbers were about a quarter too high, and absorption near the edge was often only half the measured."}, "notes": ["The onsets share the error of HSE06's gap. In our tests on 150 semiconductors to which it gave 1 to 4 eV, HSE06 missed the measured gap by 0.3 eV on average, and was up to about 1 eV too narrow in ionic ones.", "Coordinates of k are in the reciprocal axes of the conventional cell.", "The remaining notes are on the crystal's structure and ground state.", "The gap in r²SCAN is typically 20 to 30% too narrow, by our tests."], "caution": "Some of these results are doubtful; see the notes after them.", "values": {"refractive_index_at_long_wavelengths": 2.73, "electronic_permittivity": 7.46, "refractive_index_at_589_nm": 3.22, "refractive_index_at_589_nm_by_polarisation": {"along a": 3.15, "along b": 3.11, "along c": 3.4}, "birefringence_at_long_wavelengths": 0.178, "birefringence_at_589_nm": 0.283, "abbe_number": null, "onset_of_direct_absorption_at_1_per_μm_eV": 1.96, "onset_above_band_gap_eV": 0.17, "onset_of_direct_absorption_at_10_per_μm_eV": 2.63, "direct_absorption_at_589_nm_per_μm": 2.3, "efficiency_of_an_ideal_solar_cell_0.5_μm_thick_by_direct_absorption_percent": 22.0}, "structure": {"cell": {"a": 5.857, "b": 13.812, "c": 6.29}, "sites": [["Na", "8j", 0.2348, 0.1807, 0], ["Li", "4a", 0, 0, 0.25], ["In", "4b", 0.5, 0, 0.25], ["P", "8j", 0.2456, 0.3912, 0]], "relaxed_in": "r²SCAN", "starting_structure": "a calculated one, made by putting other elements into a structure from the Materials Project or the Crystallography Open Database and relaxing it with the learned potential PET-OMat"}, "ground_state": {"method": "r²SCAN", "program": "dft", "energy_above_hull_meV_per_atom": 28, "magnetic_order": "none"}, "notes_on_the_results": {"notes": ["Every transition is moved up by 0.22 eV, which makes the least direct gap 1.81 eV, as in HSE06. The band gap in HSE06 is 1.79 eV, and without phonons nothing is absorbed between the two.", "The transition across r²SCAN's least direct gap, at the zone-boundary point k = (0, 1, 0), is forbidden or nearly so: its Kane energy 2|p|²/m is under 0.01 eV. The first transition at that point whose mean Kane energy is 1 eV or more lies 1.34 eV higher.", "Some polarisation reaches 1 per μm at 1.86 eV, and at 2.15 eV all of them do, a spread of 0.30 eV. By axis, it is first reached at 1.86 eV along a, 2.15 eV along b and 1.98 eV along c.", "Up to 9 eV, the mean ε₂, smoothed by 0.1 eV, has a peak of 13 at 4.5 eV.", "Light of 589 nm lies above the direct gap, so the index there is the real part of a complex one, which we haven't tested and which can change fast with the wavelength. The mean index rises by 0.3950 from 656 to 486 nm, for an Abbe number of 5.6, which doesn't count, since the crystal absorbs at or near those wavelengths.", "Sunlight (AM1.5G) offers 20.0 mA/cm² above the band gap of 1.79 eV, of which a film 500 nm thick on a mirror, with no reflection at its front, absorbs 16.2. With only the radiative loss of a perfect absorber with that gap, a film's efficiency would be 22.0%.", "The remaining notes are on the crystal's structure and ground state.", "The crystal lies 28 meV per atom above another structure of this formula, one built by analogy with a form of Na₂LiAlP₂, in space group Cmce."]}, "run_times": {"this_property": ["HSE06 single point with band energies (12 atoms, 64 k-points, bands at 2 k-points): 33 s on 16 vCPUs (Intel Xeon).", "r²SCAN single point with independent-particle optics (12 atoms, 64 k-points, 93 bands, k·p interpolation between the k-points): 56 s on 4 vCPUs (Intel Xeon).", "r²SCAN single point with independent-particle optics (12 atoms, 64 k-points, 1 k-point for the optics, 21 empty bands): 15 s on 4 vCPUs (Intel Xeon).", "Together these used 14 vCPU-minutes."]}}